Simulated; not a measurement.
{"formula": "AgTe", "space_group": "Pnma", "property": "a U for most anions' p and metals' d shells, and the gap", "method": {"name": "ACBN0, starting from the crystal as relaxed in r²SCAN+rVV10", "program": "Octopus 16.4; Quantum ESPRESSO 7.5", "run_in": "PBEsol+U by ACBN0", "as_run": ["Octopus calculated a U, less its J, for each shell below, from its own orbitals and occupations by ACBN0, self-consistently in PBEsol, without spin or spin–orbit coupling and with no atom moved."], "by_quantity": ["band gap: PBEsol with ACBN0's U's"], "in_general": "ACBN0 gives most anions' p shells and most metals' filled or filling d shells a U, from their Hartree–Fock energy, self-consistently in PBEsol without spin–orbit coupling. Its orbitals aren't orthogonalised, which can change gaps by 1 eV. A magnet starts from its ground state's order, and its orbitals' states aren't searched. On 67 crystals, four magnetic, our tests missed measured gaps by 0.5 eV on average, and by up to 2.4. Octopus calculates the U's and the bands, and Quantum ESPRESSO checks the gap with the same U's. Our own scripts read the gaps from them."}, "notes": ["Octopus calculated a U, less its J, for each shell below, from its own orbitals and occupations by ACBN0, self-consistently in PBEsol, without spin or spin–orbit coupling and with no atom moved.", "The band edges were sought on the k-mesh, and at the ground state's own edges and nearest valleys."], "structure": {"cell": {"a": 19.889, "b": 8.942, "c": 4.656}, "sites": [["Ag", "4c", 0.0579, 0.25, 0.2106], ["Ag", "4c", 0.3457, 0.25, 0.2152], ["Ag", "8d", 0.0688, 0.0039, 0.6088], ["Te", "4c", 0.2402, 0.25, 0.8106], ["Te", "4c", 0.4747, 0.25, 0.7989], ["Te", "8d", 0.1586, 0.0227, 0.069]], "relaxed_in": "r²SCAN+rVV10", "starting_structure": "a measured one from the Crystallography Open Database"}, "values": {"band_gap_by_ACBN0_in_eV": 0.63, "mean_U_of_the_most_electronegative_anion's_p_shell_by_ACBN0_in_eV": 2.5}, "notes_on_the_results": {"notes": ["Hubbard U: Ag1 4d 10.35, Ag2 4d 10.01, Ag3 4d 10.20, Te1 5p 2.62, Te2 5p 2.19 and Te3 5p 2.50 eV. No other shell gets one. A state counts towards a U by its share on that shell, so the U is smaller, often by half, where the shell's band mixes with another.", "Band gap: those U's give 0.63 eV (Quantum ESPRESSO, which checks it, gives 0.63 eV). It is indirect, and the least direct one is 0.68 eV. In plain PBEsol, on the same structure, the gap is 0.31 eV."]}, "run_times": {"this_calculation": ["Octopus, PBEsol ACBN0 self-consistent DFT+U ground state with a second run without U (32 atoms, 16 k-points, 28×54×118 real-space grid): 11 h on 60 vCPUs (Intel Xeon)."]}}